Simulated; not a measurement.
{"formula": "RbTlHg2F8", "space_group": "P2/m", "property": "refractive index and optical absorption", "method": {"name": "r²SCAN by independent particles, moved to HSE06's gap, without excitons, local fields, phonons or spin–orbit coupling", "program": "dft", "known_error": "In our tests on 54 crystals with direct gaps over 1.2 eV, it missed the refractive index measured below the gap by 3% on average, while Abbe numbers were about a quarter too high, and absorption near the edge was often only half the measured."}, "notes": ["If p, d or f levels of Tl and Hg form a band edge, spin–orbit coupling mixes them, which can brighten a weak or forbidden transition, though not one that parity forbids, and can shrink the spread between polarisations.", "The onsets share the error of HSE06's gap. In our tests on 150 semiconductors to which it gave 1 to 4 eV, HSE06 missed the measured gap by 0.3 eV on average, and was up to about 1 eV too narrow in ionic ones.", "The remaining notes are on the crystal's structure and ground state.", "The gap of a halide in r²SCAN is typically 25 to 35% too narrow, by our tests."], "caution": "Some of these results are doubtful; see the notes after them.", "structure": {"cell": {"a": 5.658, "b": 4.337, "c": 8.119, "beta": 95.36}, "sites": [["Rb", "1a", 0, 0, 0], ["Tl", "1c", 0, 0, 0.5], ["Hg", "2n", 0.4837, 0.5, 0.7353], ["F", "2m", 0.2506, 0, 0.7239], ["F", "2m", 0.2517, 0, 0.3247], ["F", "2n", 0.2314, 0.5, 0.5271], ["F", "2n", 0.2826, 0.5, 0.0591]], "relaxed_in": "r²SCAN", "starting_structure": "a calculated one from the Alexandria database"}, "values": {"refractive_index_at_long_wavelengths": 1.65, "electronic_permittivity": 2.71, "refractive_index_at_589_nm": 1.67, "refractive_index_at_589_nm_by_polarisation": {"along b": 1.63, "at 36° from a": 1.66, "at 42° from c": 1.73}, "birefringence_at_long_wavelengths": 0.097, "birefringence_at_589_nm": 0.101, "abbe_number": 34, "onset_of_direct_absorption_at_1_per_μm_eV": 4.17, "onset_above_band_gap_eV": 0.61, "onset_of_direct_absorption_at_10_per_μm_eV": 5.13, "direct_absorption_at_589_nm_per_μm": 0, "efficiency_of_an_ideal_solar_cell_0.5_μm_thick_by_direct_absorption_percent": 0.0}, "ground_state": {"method": "r²SCAN", "program": "dft", "energy_above_hull_meV_per_atom": 45, "magnetic_order": "none"}, "notes_on_the_results": {"notes": ["Every transition is moved up by 1.24 eV, which makes the least direct gap 4.12 eV, as in HSE06. The band gap in HSE06 is 3.56 eV, and without phonons nothing is absorbed between the two.", "The transition across r²SCAN's least direct gap, at Γ, is weak: its Kane energy 2|p|²/m is 0.04 eV, as a mean over polarisations. The first transition at that point whose mean Kane energy is 1 eV or more lies 1.46 eV higher.", "Some polarisation reaches 1 per μm at 4.16 eV, and at 4.33 eV all of them do, a spread of 0.17 eV. The first polarisation lies at 12° from c and the last at 40° from a, 67° apart.", "Up to 11 eV, the mean ε₂, smoothed by 0.1 eV, has peaks of 1.7 at 6.8 eV, 2.1 at 8.4 eV and 1.9 at 8.9 eV.", "Spin–orbit coupling, which is left out, narrows the least direct gap by 0.10 eV, and may move the onsets by as much.", "The remaining notes are on the crystal's structure and ground state.", "The crystal's relaxation began in space group P-1 with 12 atoms in the primitive cell, and ended within 0.03 Å of the higher symmetry of space group P2/m."]}, "run_times": {"this_property": ["HSE06 single point with band energies (12 atoms, 64 k-points, bands at 1 k-point): 10 s on 16 vCPUs (AMD EPYC).", "r²SCAN single point with independent-particle optics (12 atoms, 90 k-points, 45-point k-mesh for the optics, 100 bands, k·p interpolation between the k-points): 96 s on 4 vCPUs (Intel Xeon).", "r²SCAN single point with independent-particle optics (12 atoms, 90 k-points, 1 k-point for the optics, 21 empty bands): 41 s on 4 vCPUs (Intel Xeon).", "Together these used 12 vCPU-minutes."]}}